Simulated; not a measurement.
{"formula": "CaNi2Sn3", "space_group": "C2/m", "property": "Mössbauer parameters", "of": {"nucleus": "119Sn"}, "method": {"name": "r²SCAN", "program": "dft", "known_error": "In our tests its isomer shifts missed 27 measured ones by 0.12 mm/s on average, and its splittings were typically a quarter off, and too large for tin(II)."}, "notes": ["The parameters are for atoms at rest. Velocities are for the γ ray of 23.87 keV. The splitting has the sign of eQVzz, for the excited level's tabulated quadrupole moment Q of −132 mb (Stone, IAEA, INDC(NDS)-0833, 2021). A site's number counts its element's sites in the structure's order.", "The isomer shift is against CaSnO₃ or SnO₂, from the density at the nucleus by a straight line that is fitted to the measured shifts of 27 sites. How well it ranks similar crystals hasn't been tested.", "Spin–orbit coupling is left out, which can move the gradients at and beside Sn. In our tests it moved some heavy elements' by next to nothing, and Bi's in Bi₂Se₃ by over half.", "Where the asymmetry is near 1, the signs and Vzz's axis say little."], "structure": {"cell": {"a": 16.94, "b": 4.286, "c": 10.686, "beta": 108.96}, "sites": [["Ca", "2a", 0, 0, 0], ["Ca", "4i", 0.1541, 0, 0.7031], ["Ni", "4i", 0.1971, 0, 0.1167], ["Ni", "4i", 0.3629, 0, 0.5692], ["Ni", "4i", 0.4852, 0, 0.2311], ["Sn", "2d", 0, 0.5, 0.5], ["Sn", "4i", 0.0444, 0, 0.3408], ["Sn", "4i", 0.2274, 0, 0.3797], ["Sn", "4i", 0.3346, 0, 0.062], ["Sn", "4i", 0.3734, 0, 0.8193]], "relaxed_in": "r²SCAN", "starting_structure": "a calculated one from the Alexandria database"}, "values": {"sites": {"Sn1": {"isomer_shift_mm_per_s": 1.78, "quadrupole_splitting_mm_per_s": 1.05, "Vzz_1e21_V_per_m2": -12.3, "asymmetry": 0.44, "Vzz_axis": "at 39° to its shortest bond (to Ni)"}, "Sn2": {"isomer_shift_mm_per_s": 1.94, "quadrupole_splitting_mm_per_s": -1.83, "Vzz_1e21_V_per_m2": 22.0, "asymmetry": 0.16, "Vzz_axis": "at 83° to its shortest bond (to Ni)"}, "Sn3": {"isomer_shift_mm_per_s": 1.91, "quadrupole_splitting_mm_per_s": 0.85, "Vzz_1e21_V_per_m2": -9.05, "asymmetry": 0.9, "Vzz_axis": "at 16° to its shortest bond (to Ni)"}, "Sn4": {"isomer_shift_mm_per_s": 1.9, "quadrupole_splitting_mm_per_s": 0.68, "Vzz_1e21_V_per_m2": -8.23, "asymmetry": 0.13, "Vzz_axis": "at 22° to its shortest bond (to Ni)"}, "Sn5": {"isomer_shift_mm_per_s": 1.81, "quadrupole_splitting_mm_per_s": -0.61, "Vzz_1e21_V_per_m2": 7.05, "asymmetry": 0.52, "Vzz_axis": "at 24° to its shortest bond (to Ni)"}}, "mean_isomer_shift_mm_per_s": 1.88}, "ground_state": {"method": "r²SCAN", "program": "dft", "energy_above_hull_meV_per_atom": 105, "magnetic_order": "none"}, "notes_on_the_results": {"notes": ["By Löwdin's projections, Sn1's valence shell holds 1.40 s and 2.98 p electrons, of which the p orbital along the axis of Vzz holds 1.16 electrons, and the two across it 0.91 each on average; Sn2's valence shell holds 1.44 s and 2.83 p electrons, of which the p orbital along the axis of Vzz holds 0.78 electrons, and the two across it 1.03 each on average; Sn3's valence shell holds 1.45 s and 2.84 p electrons, of which the p orbital along the axis of Vzz holds 0.98 electrons, and the two across it 0.93 each on average. These counts move charge from anions to cations, so they compare only between sites with like neighbours, and to about 0.03 electron. In our tests such counts followed large changes of a gradient, but not always those of about 10%. In a few test crystals an s electron was worth about +3.6 mm/s of shift, and a p electron −0.4."]}, "run_times": {"this_property": ["r²SCAN single point with electric field gradients, 2 runs (18 atoms): 73 s (480 k-points) and 1.7 min (288 k-points) on 16 vCPUs (Intel Xeon).", "r²SCAN single point (18 atoms, 288 k-points): 1.7 min on 16 vCPUs (Intel Xeon).", "Together these used 74 vCPU-minutes."]}}